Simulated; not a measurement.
{"formula": "Ag2Au5Zn5", "space_group": "C2/m", "property": "orbital make-up of the electronic states", "method": {"name": "r²SCAN, with Löwdin's projections of the states", "program": "our DFT code", "known_error": "In our tests on 61 crystals, our DFT code and VASP agreed within 0.05 eV on a centre and 1 point on a share nine times in ten, but another choice of orbitals often changes a share by 10 to 60% of itself, and typically moves a centre by 0.1 eV, or by 0.3 for an early metal's d and 0.7 for a metal's p."}, "notes": ["Our DFT code projects the states on free atoms' orbitals, made orthogonal by Löwdin's method, and our own script averages over energy, so counts and shares are approximate.", "A shell's centre is the mean energy of the middle 80% of its filled states, over all its element's atoms, and its marks are the means around their 10% and 90% points. Its count includes its share of the bonds, so a formally empty shell has one too.", "In our tests against measurement (in arXiv:1505.05245 and arXiv:2007.11150), r²SCAN put the d states of Zn and Cd 1.6 to 3.2 eV too high.", "Energies are from the Fermi level, and states are counted down to −12 eV, or −17 for Zn 3d. A shell may have gaps between its marks, so its centre is a mean and needn't be a level. Weight in a distant band can pull a mark far out, and the centre too.", "Densities of states are of both spins, and are converged to about 5%, except beside narrow peaks and in dips. Those at the Fermi level are averaged over about 0.1 eV, so beside a steep edge they take in its tail.", "These states are calculated without spin–orbit coupling, which would split Au 5d."], "caution": "Some of these results are doubtful; see the notes after them.", "structure": {"cell": {"a": 11.976, "b": 3.866, "c": 9.333, "beta": 116.54}, "sites": [["Ag", "4i", 0.4197, 0, 0.7507], ["Au", "2a", 0, 0, 0], ["Au", "4i", 0.1114, 0, 0.7726], ["Au", "4i", 0.1557, 0, 0.4967], ["Zn", "2d", 0, 0.5, 0.5], ["Zn", "4i", 0.2459, 0, 0.2643], ["Zn", "4i", 0.3398, 0, 0.0012]], "relaxed_in": "r²SCAN", "starting_structure": "a calculated one from the Alexandria database"}, "values": {"filled_shells": {"Ag 4d": {"electrons_per_atom": 9.9, "centre_eV": -5.12, "lower_mark_eV": -6.7, "upper_mark_eV": -3.6}, "Au 5d": {"electrons_per_atom": 9.8, "centre_eV": -4.95, "lower_mark_eV": -6.9, "upper_mark_eV": -3.4}, "Zn 3d": {"electrons_per_atom": 10.0, "centre_eV": -7.8, "lower_mark_eV": -8.2, "upper_mark_eV": -6.8}}, "states_at_the_fermi_level_per_eV_per_atom": 0.26, "mean_states_per_eV_per_atom_in_ranges_from_the_fermi_level": {"−1.5 to 0 eV": 0.27, "−0.3 to 0 eV": 0.26, "0 to 0.3 eV": 0.26, "0 to 1.5 eV": 0.24}, "shares_at_the_fermi_level_percent": {"Au 5d": 10, "Ag 4d": 3, "Zn 3d": 1, "the rest": 87}, "states_at_the_fermi_level_per_eV_per_atom_of_its_element": {"Ag 4d": 0.044, "Au 5d": 0.062, "Zn 3d": 0.005}}, "ground_state": {"method": "r²SCAN", "program": "our DFT code", "energy_above_hull_meV_per_atom": 40, "magnetic_order": "none"}, "notes_on_the_results": {"notes": ["Within 1.5 eV of the Fermi level the density of states, per eV and atom and averaged over about 0.1 eV, is highest (0.28) at the lower end of that range. Within 1.5 eV of the Fermi level it is lowest (0.22) at +1.15 eV.", "The rest of the states lies in shells that aren't named, such as most elements' outer s, or in no orbital, as between the atoms. At the Fermi level it is so large that the named shells are a poor description. Most metals' empty p shells aren't projected on, so their neighbours' counts and shares take in part of that weight."]}, "run_times": {"this_property": ["Our DFT code, r²SCAN single point with density of states (12 atoms, 10×10×10 k-mesh, 19×19×19 k-mesh for the density of states): 5.8 min on 16 vCPUs (Intel Xeon)."]}}